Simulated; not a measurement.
{"property": "migration barrier of a dopant or an impurity", "host": "TiO2", "host_structure": "anatase", "guest": "Ca", "defect": "interstitial Ca", "charge": 2, "unpaired_electrons": 0, "choice_of_charge": "Only this charge was tried. It needn't be the stable one at a given Fermi level.", "definition": "The highest point of the lowest path that was found on which the guest can travel without end in at least one direction, counted from the defect's lowest form (a form is a relaxed local minimum), at a fixed charge and spin. As for diffusion in equilibrium, the path needn't pass through that form, though a guest that starts there has to get out of it first. The guest may take a host atom's site while that atom stays beside it (within 3.3 Å for the lowest form, unless the path has a lower one, and about 4.7 Å on the way, or 0.3 Å more in the larger cell). It leaves out the energy to form the defect, and any trapping at others.", "method": "Plane-wave PAW DFT in our DFT code, on the host's r²SCAN lattice, with the supercell fixed and all atoms free. Forms were relaxed from many starts and joined by climbing-image elastic bands, in r²SCAN at 420 eV, in 96 sites with one mean-value k-point. The search then went on from its low forms and hops in 216 sites with one mean-value k-point. In all it took 72 relaxations and 45 bands in r²SCAN. r²SCAN's barrier is from single points on the deciding structures, at 520 eV with 2×2×2 k-points. HSE06's adds to each of those the change from r²SCAN to HSE06 in the 96-site cell, where both relaxed the forms and the bands. HSE06 had no search of its own. The barrier has no spin polarisation. Single points at 420 eV, with the searches' k-points, then tested the lowest form and the highest saddle against r²SCAN's triplet and, if that lay under 2.5 eV above, against a start with opposite spins. Warnings about magnetism can come from those. A charged cell has a uniform background, and no correction, which would nearly cancel in a barrier. There is no zero-point, thermal, spin–orbit or added dispersion term.", "known_errors": "Against measured barriers of interstitials, r²SCAN missed 13 in covalent semiconductors, mostly silicon, by 0.11 eV on average (at worst 0.75 too low); 5 of H, Li and He in TiO₂, SnO₂ and In₂O₃ by 0.42 eV on average (at worst 1.15 too low); and 10 loosely measured ones, most in nitrides, by 0.43 eV on average (at worst 1.15 too low). HSE06 did about as well. None was of a halogen or in HfO₂, ZrO₂ or Al₂O₃, and a measured barrier can include trapping or be along a harder direction. The search can miss a lower form or path. A second one, with other random starts and twice the effort, moved 3 of 97 barriers by over 0.1 eV. VASP, on the same structures, came within 0.02 eV of 18 r²SCAN barriers of closed-shell defects in hosts with a gap, on average, and 0.11 at worst.", "migration_barrier_eV": {"r2SCAN": 0.75, "HSE06": 0.81}, "r2SCAN_barrier_is_for_travel": "in all three dimensions", "directions": {"about": "These are r²SCAN's as relaxed, and those by extent count from form A. Directions and planes are in the conventional cell, and stand for their equivalents, which together may span more dimensions than one path does. All but the lowest had a lighter search, and so are upper bounds.", "r2SCAN_barriers_by_extent_of_travel_eV": {"in all three dimensions": 0.75}}, "path": {"about": "Structures and energies here are r²SCAN's as relaxed, before the final single points, and energies count from form A. A letter stands for all of a form's copies by symmetry, and a hop may be taken either way. Up to five of the lowest forms are listed, with those on the path. Other atoms than those named may lie well off their sites.", "forms": {"A": {"r2SCAN_energy_eV": 0.0, "is": "Ca between the sites. Nearest to the guest are 5 O at 2.15 to 2.18 Å."}, "B": {"r2SCAN_energy_eV": 0.13, "is": "Ca on a site of Ti, with a displaced Ti atom 2.9 Å from it. Nearest to the guest are 6 O at 2.07 to 2.32 Å."}, "C": {"r2SCAN_energy_eV": 0.22, "is": "Ca on a site of Ti, with a displaced Ti atom 3.0 Å from it. Nearest to the guest are 6 O at 2.08 to 2.28 Å."}, "D": {"r2SCAN_energy_eV": 1.05, "is": "Ca between the sites. Nearest to the guest are 7 O at 2.14 to 2.60 Å."}}, "hops": [{"hop": 1, "between": ["A", "A"], "largest_moves": "Ca by 2.1 Å", "r2SCAN_energies_along_it_eV": [0.0, 0.23, 0.75, 0.49, 0.08, 0.0], "is_the_highest": true}], "a_sequence_of_hops_that_repeats": [1], "at_the_highest_saddle": "Nearest to the guest are 6 O at 2.09 to 2.26 Å."}, "r2SCAN_as_relaxed_by_sites_in_the_supercell_eV": {"96": 0.76, "216": 0.75, "96, for the larger cell's form and saddle": 0.76}, "structures": {"about": "The cells are the host's r²SCAN ones. The atoms are those within 4.5 Å of the guest, in Å from it, as r²SCAN relaxed them. The saddle needn't lie beside the lowest form.", "space_group": "I4_1/amd (141)", "conventional_cell_ang": [[3.778, 0.0, 0.0], [0.0, 3.778, 0.0], [0.0, 0.0, 9.583]], "supercell_ang": [[0.0, 11.334, -9.583], [-11.334, 0.0, -9.583], [-11.334, 0.0, 9.583]], "lowest_form": ["Ca 0.00 0.00 0.00", "O -2.11 0.00 -0.40", "O 2.11 0.00 -0.40", "O 0.00 1.86 -1.13", "O 0.00 -0.01 2.18", "O 0.00 -1.86 -1.13", "Ti -2.11 0.00 1.83", "Ti 2.11 0.00 1.83", "O -1.85 1.82 1.24", "O 1.85 1.82 1.24", "O -1.85 -1.83 1.24", "O 1.85 -1.83 1.24", "Ti -2.06 1.94 -0.78", "Ti 2.06 1.94 -0.78", "Ti -2.06 -1.95 -0.78", "Ti 2.06 -1.95 -0.78", "O 0.00 0.00 -3.47", "Ti 0.00 1.91 -3.08", "Ti 0.00 -1.92 -3.08", "O 1.93 1.91 -2.71", "O -1.93 1.91 -2.71", "O -1.93 -1.92 -2.71", "O 1.93 -1.92 -2.71", "Ti 0.00 -0.01 4.04", "O -1.96 0.00 3.70", "O 1.96 0.00 3.70", "O -1.92 3.77 -0.30", "O 1.92 3.77 -0.30", "O -1.92 -3.77 -0.30", "O 1.92 -3.77 -0.30", "O 0.00 3.74 2.08", "O 0.00 -3.75 2.08", "O -3.88 0.00 2.11", "O 3.88 0.00 2.11", "O -3.86 1.96 -1.14", "O 3.86 1.96 -1.14", "O -3.86 -1.97 -1.14", "O 3.86 -1.97 -1.14"], "highest_saddle": ["Ca 0.00 0.00 0.00", "O 0.00 1.17 -1.73", "O 0.00 -1.17 1.73", "O 1.91 0.90 0.80", "O -1.91 0.90 0.80", "O -1.91 -0.90 -0.80", "O 1.91 -0.90 -0.80", "Ti -2.15 1.03 -1.34", "Ti 2.15 1.03 -1.34", "Ti -2.15 -1.03 1.34", "Ti 2.15 -1.03 1.34", "O 0.00 -2.72 -1.56", "O 0.00 2.72 1.56", "O 2.01 2.82 -0.79", "O -2.01 2.82 -0.79", "O -2.01 -2.82 0.79", "O 2.01 -2.82 0.79", "Ti -1.91 2.80 1.21", "Ti 1.91 2.80 1.21", "Ti 1.91 -2.80 -1.21", "Ti -1.91 -2.80 -1.21", "Ti 0.00 0.99 -3.58", "Ti 0.00 -0.99 3.58", "O 1.97 0.96 -3.22", "O -1.97 0.96 -3.22", "O -1.97 -0.96 3.22", "O 1.97 -0.96 3.22", "O 0.00 -0.91 -3.98", "O 0.00 0.91 3.98", "O -3.90 0.93 -1.62", "O 3.90 0.93 -1.62", "O -3.90 -0.93 1.63", "O 3.90 -0.93 1.63"]}, "warnings_in_any_run_including_those_set_aside": {"cutoff_below_recommended": "The cutoff of 420 eV is below the recommended 500 eV.", "lost_moment": "An atom or the cell lost its initial magnetic moment."}, "run_times": ["a first look at one charge, with several r²SCAN relaxations side by side, in our DFT code (97 atoms): 160 s on 16 vCPUs (AMD EPYC).", "a stretch of the search, which is many r²SCAN relaxations and elastic bands, in our DFT code, 2 runs (97 to 217 atoms): 1,447 to 3,404 s each on 16 vCPUs (AMD EPYC).", "r²SCAN single point, in our DFT code, 2 runs (97 atoms): 21 to 27 s each on 16 vCPUs (AMD EPYC).", "r²SCAN single point, at the higher cutoff and on the finer mesh, in our DFT code, 3 runs (217 atoms): 196 to 206 s each on 16 vCPUs (AMD EPYC).", "relaxations in r²SCAN and then in HSE06, in our DFT code, 2 runs (97 atoms): 101 to 114 s each on 16 vCPUs (AMD EPYC).", "elastic bands in r²SCAN and then in HSE06, with their ends' relaxations, in our DFT code (97 atoms): 454 s on 16 vCPUs (AMD EPYC).", "HSE06 single point, in our DFT code (97 atoms): 65 s on 16 vCPUs (AMD EPYC).", "r²SCAN single points that test a closed shell against spin-polarised states, in our DFT code, 3 runs (97 to 217 atoms): 66 to 262 s each on 16 vCPUs (AMD EPYC)."]}